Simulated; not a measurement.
{"material": "LuB2C", "space_group": "Pbam (55)", "method": "Plane-wave PAW DFT in our DFT code, on a perfect, fully ordered crystal, which may really be disordered, or stable only at another pressure or temperature. The main method, r²SCAN, relaxed it at 0 K within its space group, and searched its primitive cell for a lower electronic or magnetic state. Its Fermi surface is in r²SCAN, PBEsol, LAK (the meta-GGA of Lebeda, Aschebrock and Kümmel), HSE06 and r²SCAN with spin–orbit coupling, all from that structure and any moments, with no further search. Spin–orbit coupling is left out unless it's named. The interpolated bands were cut into sheets at a row of energies, for a thermal mean at 295 K, and Chambers's formula was summed over the electrons' semiclassical orbits on them, without magnetic breakdown. Except in any section on phonons, the scattering isn't calculated. Every state is assumed to have either the same mean free path λ or the same relaxation time, whose size then cancels from the weak-field Hall coefficient. In r²SCAN with spin–orbit coupling the sheets are the program's coarser ones, since the run with the usual ones failed. The Hall tensors for assumed scattering in r²SCAN with spin–orbit coupling, at 295 K, and any bands' parts of them, come instead from further runs, in which our own code summed the weak-field limit of Chambers's formula over the sheets' triangles, with no orbits. Those sheets were cut at the usual accuracy.", "definitions": "The Hall tensor R is that of E = (R B) × J, and is negative for electrons. Its mean is a third of its trace. The Hall density is 1/|eR|, from that mean, and counts the carriers only for a single round pocket. ρλ is the resistivity times an equal path, and its mean is that of the mean conductivity. The Hall mobility is the size of the mean R over the mean resistivity, so in an anisotropic metal it mixes directions. It's left out where the anisotropy is extreme, or puts it above the mobility for every choice of axes. The ballistic conductance is per area of the named plane. x lies along a, y in the plane of a and b, and z at right angles to both.", "tests": "Our tests, as shares of a Hall tensor's largest component (or of 0.5e-10 m³/C, if that is more), for assumed scattering: in the main method, finer meshes and sheets moved about 4,000 metals' tensors at 0 K by a median 0.3%, about one in 100 by over 10%, and the worst by 56%. Our own sum over the triangles stands in for the orbits where the usual sheets failed, where ρλ differs over tenfold between directions, or where the tensors at 0 and 295 K lie very far apart. In PBEsol, VASP with BoltzTraP2 repeated 131 cells of up to 8 atoms within a median 2.5% for equal paths and 5% for equal times, though a tenth were over about 20% off, and the worst 73%. The finer settings moved the mean transverse magnetoresistance at 100 T nm by a median 0.3% of itself and up to 20%, where it's over 0.001%. HSE06's k-mesh is twice as coarse as the others', and neither it nor the phonons' meshes were tested.", "lab_check": "Our Hall coefficients missed their lab check, which was fixed beforehand for equal paths. In 15 nonmagnetic compounds at room temperature, two of them silicides and none an aluminide, the main method's differed from the measured ones by a median 59%, with one sign wrong, and 5 of 14 elements' signs were wrong too. For equal times the compounds' differed by 57%, with no sign wrong. With the phonons' own scattering they differed by 39%, with no sign wrong, in the 14 that gave a value. Most of the measurements are of films or were read off figures, and three doubtful ones were left out. Other studies of three of our worst misses, which we looked for only afterwards, differ from those used by up to tenfold and lie nearer to ours, so these figures may overstate our errors up to twofold.", "doubts": ["Some of these results are doubtful; see the notes after them."], "with_the_phonons'_scattering": "Its phonons weren't calculated, so its stability is unchecked too.", "Hall_coefficient_at_295_K_for_assumed_scattering_1e-10_m3_C": {"r²SCAN": {"equal_mean_free_paths": {"field along a": -0.649, "field along b": 0.024, "field along c": 0.966, "mean": 0.114}, "equal_relaxation_times": {"field along a": -0.671, "field along b": 2.16, "field along c": 3.53, "mean": 1.68}}, "PBEsol": {"equal_mean_free_paths": {"field along a": 2.58, "field along b": 0.146, "field along c": 2.76, "mean": 1.83}, "equal_relaxation_times": {"field along a": 0.184, "field along b": 2.31, "field along c": 4.3, "mean": 2.27}}, "LAK": {"equal_mean_free_paths": {"field along a": -1.47, "field along b": -0.267, "field along c": 0.521, "mean": -0.406}, "equal_relaxation_times": {"field along a": -0.836, "field along b": 2.07, "field along c": 3.2, "mean": 1.48}}, "HSE06": {"equal_mean_free_paths": {"field along a": -1.66, "field along b": -0.596, "field along c": 0.124, "mean": -0.709}, "equal_relaxation_times": {"field along a": -0.922, "field along b": 2.15, "field along c": 2.83, "mean": 1.35}}, "r²SCAN with spin–orbit coupling": {"equal_mean_free_paths": {"field along a": -1.01, "field along b": 0.174, "field along c": 1.21, "mean": 0.123}, "equal_relaxation_times": {"field along a": -1.23, "field along b": 2.18, "field along c": 3.62, "mean": 1.52}}}, "its_mean_for_equal_paths": {"sign": "The methods disagree on its sign.", "range_across_methods_1e-10_m3_C": 2.54, "as_percent_of_their_mean_size": 400.0, "equal_times_give_the_opposite_sign_in": ["LAK", "HSE06"]}, "from_that_mean": {"r²SCAN": {"sign": "as of holes", "Hall_density_1e22_per_cm3": 54.8, "Hall_density_per_atom": 5.53, "Hall_mobility_for_each_nm_of_path_cm2_V_s": 0.0625}, "PBEsol": {"sign": "as of holes", "Hall_density_1e22_per_cm3": 3.41, "Hall_density_per_atom": 0.344, "Hall_mobility_for_each_nm_of_path_cm2_V_s": 1.01}, "r²SCAN with spin–orbit coupling": {"sign": "as of holes", "Hall_density_1e22_per_cm3": 50.6, "Hall_density_per_atom": 5.09, "Hall_mobility_for_each_nm_of_path_cm2_V_s": 0.0671}}, "by_band_in_r²SCAN_for_equal_paths": {"about": "The bands near the Fermi level, upwards in energy, but for those with next to no part. Two that a screw axis sticks together on a face of the zone count as one.", "bands": [{"percent_of_the_conductivity": 59.7, "part_of_the_mean_Hall_coefficient_1e-10_m3_C": 1.69}, {"percent_of_the_conductivity": 40.3, "part_of_the_mean_Hall_coefficient_1e-10_m3_C": -1.58}]}, "magnetoresistance": {"about": "The rise of the resistivity in a field, in % and to no finer than 0.001, for equal paths. It depends only on the field times the path. A mean is over fields and currents along x, y and z. These values have no lab check.", "transverse_mean": {"r²SCAN": {"100 T nm": 1.3, "1000 T nm": 30.0}, "PBEsol": {"100 T nm": 1.4, "1000 T nm": 33.0}, "LAK": {"100 T nm": 1.2, "1000 T nm": 28.0}, "HSE06": {"100 T nm": 1.2, "1000 T nm": 28.0}, "r²SCAN with spin–orbit coupling": {"100 T nm": 3.2, "1000 T nm": 64.0}}, "longitudinal_mean": {"r²SCAN": {"100 T nm": 0.65, "1000 T nm": 19.0}, "PBEsol": {"100 T nm": 0.69, "1000 T nm": 20.0}, "LAK": {"100 T nm": 0.59, "1000 T nm": 19.0}, "HSE06": {"100 T nm": 0.59, "1000 T nm": 18.0}, "r²SCAN with spin–orbit coupling": {"100 T nm": 0.62, "1000 T nm": 14.0}}, "in_r²SCAN_at_100_T_nm": {"field along x": {"current along x": 0.48, "current along y": 1.2, "current along z": 1.4}, "field along y": {"current along x": 1.7, "current along y": 1.1, "current along z": 2.4}, "field along z": {"current along x": 0.56, "current along y": 0.71, "current along z": 0.4}}}, "Fermi_surface": {"r²SCAN": {"rho_lambda_1e-16_ohm_m2": {"along a": 19.7, "along b": 27.8, "along c": 12.8, "mean": 18.2}, "mean_speed_1e5_m_s": 6.44, "ballistic_conductance_1e15_S_m2": {"(001)": 0.526, "(100)": 0.375, "(010)": 0.308, "(110)": 0.375, "(101)": 0.491, "(011)": 0.483, "(111)": 0.459}}, "PBEsol": {"rho_lambda_1e-16_ohm_m2": {"along a": 17.8, "along b": 30.7, "along c": 13.2, "mean": 18.2}, "mean_speed_1e5_m_s": 6.02, "ballistic_conductance_1e15_S_m2": {"(001)": 0.515, "(100)": 0.401, "(010)": 0.29, "(110)": 0.381, "(101)": 0.489, "(011)": 0.472, "(111)": 0.455}}, "LAK": {"rho_lambda_1e-16_ohm_m2": {"along a": 20.5, "along b": 28.2, "along c": 12.9, "mean": 18.6}, "mean_speed_1e5_m_s": 6.73, "ballistic_conductance_1e15_S_m2": {"(001)": 0.519, "(100)": 0.361, "(010)": 0.302, "(110)": 0.367, "(101)": 0.484, "(011)": 0.477, "(111)": 0.453}}, "HSE06": {"rho_lambda_1e-16_ohm_m2": {"along a": 21.2, "along b": 28.3, "along c": 12.8, "mean": 18.6}, "mean_speed_1e5_m_s": 7.39, "ballistic_conductance_1e15_S_m2": {"(001)": 0.522, "(100)": 0.351, "(010)": 0.301, "(110)": 0.361, "(101)": 0.486, "(011)": 0.479, "(111)": 0.454}}, "r²SCAN with spin–orbit coupling": {"rho_lambda_1e-16_ohm_m2": {"along a": 19.7, "along b": 28.8, "along c": 12.9, "mean": 18.4}, "mean_speed_1e5_m_s": 6.38, "ballistic_conductance_1e15_S_m2": {"(001)": 0.522, "(100)": 0.374, "(010)": 0.3, "(110)": 0.37, "(101)": 0.488, "(011)": 0.479, "(111)": 0.455}}}, "at_0_K": {"Hall_coefficient_1e-10_m3_C": {"r²SCAN": {"equal_mean_free_paths": {"field along a": -0.54, "field along b": -1.21, "field along c": 0.303, "mean": -0.482}, "equal_relaxation_times": {"field along a": -0.607, "field along b": 2.14, "field along c": 3.44, "mean": 1.66}}}, "largest_change_of_a_component_with_finer_meshes_and_sheets_in_r²SCAN": {"equal_mean_free_paths": {"1e-10_m3_C": 0.006, "percent_of_the_largest_component": 0.5}, "equal_relaxation_times": {"1e-10_m3_C": 0.004, "percent_of_the_largest_component": 0.1}}}, "copper_calculated_likewise": {"Hall_coefficient_at_295_K_1e-10_m3_C": {"with_the_phonons'_scattering": {"r²SCAN": -0.399, "PBEsol": -0.389, "RPBE": -0.477}, "equal_mean_free_paths": {"r²SCAN": -0.357, "PBEsol": -0.358, "LAK": -0.35, "HSE06": -0.375}, "equal_relaxation_times": {"r²SCAN": -0.452, "PBEsol": -0.453, "LAK": -0.444, "HSE06": -0.472}}, "transverse_magnetoresistance_at_100_T_nm_percent": {"r²SCAN": 0.027, "PBEsol": 0.027, "LAK": 0.027, "HSE06": 0.028}}, "structure_in_r²SCAN": {"conventional_cell": {"lengths_A": [6.6642, 6.769, 3.5749], "angles_deg": [90.0, 90.0, 90.0]}, "primitive_vectors_A": [[6.6642, 0.0, 0.0], [0.0, 6.769, 0.0], [0.0, 0.0, 3.5749]], "fractional_sites": [["Lu", 0.1889, 0.1929, 0.0], ["Lu", 0.8111, 0.8071, 0.0], ["Lu", 0.3111, 0.6929, 0.0], ["Lu", 0.6889, 0.3071, 0.0], ["B", 0.0963, 0.9071, 0.5], ["B", 0.9037, 0.0929, 0.5], ["B", 0.4037, 0.4071, 0.5], ["B", 0.5963, 0.5929, 0.5], ["B", 0.153, 0.4674, 0.5], ["B", 0.847, 0.5326, 0.5], ["B", 0.347, 0.9674, 0.5], ["B", 0.653, 0.0326, 0.5], ["C", 0.0409, 0.6782, 0.5], ["C", 0.9591, 0.3218, 0.5], ["C", 0.4591, 0.1782, 0.5], ["C", 0.5409, 0.8218, 0.5]]}, "notes_on_the_results": {"doubts": ["In r²SCAN its bands' parts of the mean Hall coefficient for equal paths nearly cancel, so unequal scattering could change even its sign.", "In r²SCAN its ρλ differs 2.2-fold between directions, so a polycrystal's Hall coefficient can lie far from this mean.", "In r²SCAN with spin–orbit coupling the Hall tensor's terms change sharply with energy, which our row of energies may not resolve, so at 295 K it may be 10% off or more."]}, "run_times": ["r²SCAN relaxation of the crystal, with a search for lower electronic states, in our DFT code (16 atoms): 109 s on 32 vCPUs (AMD EPYC).", "r²SCAN Fermi sheets at 295 K, with their orbits in a magnetic field, in our DFT code (16 atoms): 290 s on 16 vCPUs (Intel Xeon).", "r²SCAN Fermi sheets at 0 K, with their orbits in a magnetic field, in our DFT code, 2 runs (16 atoms): 31 to 70 s each on 16 vCPUs (AMD EPYC).", "PBEsol Fermi sheets at 295 K, with their orbits in a magnetic field, in our DFT code (16 atoms): 239 s on 16 vCPUs (AMD EPYC 9755).", "LAK Fermi sheets at 295 K, with their orbits in a magnetic field, in our DFT code (16 atoms): 171 s on 16 vCPUs (Intel Xeon).", "HSE06 Fermi sheets at 295 K, with their orbits in a magnetic field, in our DFT code (16 atoms): 315 s on 16 vCPUs (Intel Xeon).", "r²SCAN with spin–orbit coupling Fermi sheets at 295 K, with their orbits in a magnetic field, in our DFT code, in which at least one calculation stopped for want of memory: 1,368 s on 16 vCPUs (Intel Xeon).", "r²SCAN with spin–orbit coupling Fermi sheets at 295 K, with their orbits in a magnetic field, in our DFT code (16 atoms): 120 s on 16 vCPUs (Intel Xeon).", "r²SCAN with spin–orbit coupling Fermi sheets at 295 K, for the sum over their triangles, in our DFT code (16 atoms): 1,785 s on 16 vCPUs (Intel Xeon)."]}